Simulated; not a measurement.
{"formula": "SiP2", "space_group": "Pa-3", "property": "relaxed structure and ground state", "method": {"name": "vdW-DF3-opt2", "program": "VASP 6.6.1", "in_general": "The crystal is relaxed with density functional theory in VASP, a plane-wave PAW code, using vdW-DF3-opt2, a nonlocal van der Waals functional, with spin. DFT starts from a learned potential's guess (PET-MAD or PET-OMat) where that lies near the starting structure, and from the starting structure too where the guess goes far. A few collinear magnetic orders are tried wherever a moment survives, and the relaxation keeps the starting symmetry unless such an order lowers it. All this is at 0 K, for perfectly ordered crystals, without zero-point energy, spin–orbit coupling or a Hubbard U. VASP gives the energies, forces and stresses, and our own optimiser moves the atoms and the cell, with the stress corrected for the finite cutoff."}, "structure": {"cell": {"a": 5.732}, "sites": [["Si", "4a", 0, 0, 0], ["P", "8c", 0.3907, 0.3907, 0.3907]], "relaxed_in": "vdW-DF3-opt2", "starting_structure": "a measured one from the Crystallography Open Database", "before_relaxation": {"space_group": "Pa-3", "cell": {"a": 5.691}, "sites": [["Si", "4a", 0, 0, 0], ["P", "8c", 0.3906, 0.3906, 0.3906]]}}, "values": {"volume_Å3_per_atom": 15.69, "density_g_per_cm3": 3.18, "formation_energy_eV_per_atom": -0.166, "band_gap_eV": 0.0, "magnetic_order": "none"}, "measured": ["Measured at an unlisted temperature: a = 5.691 Å (Zeitschrift für Kristallographie 167, 1, 1984; COD 8104412). The relaxed volume is 2.2% larger. In the measured cell, the relaxed fractional coordinates put every atom within 0.01 Å of its measured place."], "notes_on_the_results": {"notes": ["Relaxed SiP₂: space group Pa-3, 12 atoms in the primitive cell, 15.69 Å³ per atom, 3.18 g/cm³", "Neighbours: Si has 6 P at 2.41 Å [SiP₆ octahedron, angles 86 to 94°]. P has 1 P at 2.17 Å and 3 Si at 2.41 Å.", "Formation energy: −0.166 eV per atom, from Si (space group Fd-3m) and black P (space group Cmce; measured enthalpies start from red P or else from white P, which lies higher).", "Magnetism: no moments survive from a start with parallel spins.", "Band gap (vdW-DF3-opt2): none, so it is a metal. Its electrons could fill whole bands, but these overlap the next by at least 0.78 eV. The density of states at the Fermi level, averaged over about 0.1 eV, is 0.14 per eV per atom."]}, "run_times": {"this_calculation": ["VASP, vdW-DF3-opt2 single point, 2 runs (12 atoms): 17 s (32 k-points, spin-polarised, light settings) and 26 s (250 k-points) on 16 vCPUs.", "The learned potential PET-OMat, finite-difference Hessian to precondition DFT's relaxation (12 atoms): 12 s on 4 vCPUs (AMD EPYC).", "VASP, vdW-DF3-opt2 relaxation (12 atoms, 108 k-points, 3 steps): 59 s on 16 vCPUs (Intel Xeon).", "VASP, vdW-DF3-opt2 single point with band energies (12 atoms, 250 k-points, bands at 65 k-points): 29 s on 16 vCPUs (AMD EPYC).", "Together these used 36 vCPU-minutes."]}}